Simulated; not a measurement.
{"formula": "NaMgTeI", "space_group": "P3m1", "property": "effective masses", "method": {"name": "r²SCAN+rVV10 without spin–orbit coupling or phonons, as the bare bands' conductivity masses, averaged over each edge's carriers at 300 K", "program": "The DFT code and BoltzTraP2 26.3.1", "known_error": "In our tests against HSE06 with spin–orbit coupling, r²SCAN's mean masses were 8% off for the electrons of 12 semiconductors and 13% off for the holes of nine, which were mostly too light."}, "notes": ["A carrier's mass is the harmonic mean over directions.", "The distance to the next band is the least at one k-point, among the states within 0.1 eV of the edge.", "Spin–orbit coupling on its heavy atoms can change the masses markedly.", "Spin–orbit coupling splits a degenerate valence top, and can make the holes' density-of-states mass lighter.", "The remaining notes are on the crystal's structure and ground state.", "The gap in r²SCAN+rVV10 is typically 20 to 30% too narrow, by our tests.", "With spin–orbit coupling a gap in r²SCAN+rVV10 is usually too narrow, so it needn't be nearer the real one than the gap without."], "structure": {"cell": {"a": 4.487, "c": 7.595}, "sites": [["Na", "1a", 0, 0, 0], ["Mg", "1b", "1/3", "2/3", 0.4109], ["Te", "1c", "2/3", "1/3", 0.2718], ["I", "1b", "1/3", "2/3", 0.7721]], "relaxed_in": "r²SCAN+rVV10", "starting_structure": "a calculated one from the Alexandria database"}, "values": {"electron_mass_mₑ": 0.23, "electron_masses_by_direction_mₑ": {"in the ab plane": 0.21, "along c": 0.28}, "electron_density_of_states_mass_mₑ": 0.22, "effective_density_of_conduction_states_at_300_K_per_cm3": 2.6e+18, "conduction_bottom_at": "Γ", "distance_to_the_next_conduction_band_eV": 1.45, "hole_mass_mₑ": 1.1, "hole_masses_by_direction_mₑ": {"in the ab plane": 0.79, "along c": 9.9}, "hole_density_of_states_mass_mₑ": 2.6, "effective_density_of_valence_states_at_300_K_per_cm3": 1e+20, "valence_top_at": "Γ", "distance_to_the_next_valence_band_eV": 0.0}, "ground_state": {"method": "r²SCAN+rVV10", "program": "dft", "energy_above_hull_meV_per_atom": 52, "magnetic_order": "none"}, "notes_on_the_results": {"notes": ["Two bands meet at the valence top, to within 5 meV."]}, "run_times": {"this_property": ["r²SCAN+rVV10 single point with band energies, 4 runs (4 atoms, 75 k-points): from 16 s (bands at 242 k-points) to 18 s (bands at 54 k-points) on 4 vCPUs (Intel Xeon), summing to 67 s.", "r²SCAN+rVV10 single point with band energies, 2 runs (4 atoms, 75 k-points, bands at 320 k-points): 4 to 13 s each on 16 vCPUs.", "BoltzTraP2, band interpolation and Boltzmann transport (4 atoms, 4 bands, 713 irreducible k-points): 34 s on 4 vCPUs (Intel Xeon).", "Together these used 11 vCPU-minutes."]}}